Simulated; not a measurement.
{"formula": "YAgGa3", "space_group": "I-4m2", "property": "electric field gradients and quadrupole couplings", "method": {"name": "r²SCAN", "program": "dft", "known_error": "In our tests on 74 crystals, 83 quadrupole couplings of various elements lay typically 10% from the measured ones, and within 25% four times in five, though small ones can be far off."}, "notes": ["The gradients are for atoms at rest. Vzz is the tensor's principal value of largest size. A coupling is the size of eQVzz/h, for the isotope's tabulated quadrupole moment Q (Stone, IAEA, INDC(NDS)-0833, 2021). A site's number counts its element's sites in the structure's order."], "caution": "Some of these results are doubtful; see the notes after them.", "values": {"sites": {"Y": {"Vzz_1e21_V_per_m2": 3.32, "asymmetry": 0.0}, "Ag": {"Vzz_1e21_V_per_m2": -5.68, "asymmetry": 0.0}, "Ga1": {"Vzz_1e21_V_per_m2": -3.58, "asymmetry": 0.0, "Vzz_axis": "along c", "isotope": "69Ga", "quadrupole_coupling_size_MHz": 14.8, "highest_NQR_line_MHz": 7.39}, "Ga2": {"Vzz_1e21_V_per_m2": 1.53, "asymmetry": 0.61, "Vzz_axis": "at right angles to c", "isotope": "69Ga", "quadrupole_coupling_size_MHz": 6.34, "highest_NQR_line_MHz": 3.36}}}, "structure": {"cell": {"a": 4.169, "c": 10.912}, "sites": [["Y", "2a", 0, 0, 0], ["Ag", "2c", 0, 0.5, 0.25], ["Ga", "2d", 0, 0.5, 0.75], ["Ga", "4e", 0, 0, 0.3901]], "relaxed_in": "r²SCAN", "starting_structure": "a guess, made by putting other elements into another crystal's structure, and relaxing or resizing it with learned potentials"}, "ground_state": {"method": "r²SCAN", "program": "dft", "energy_above_hull_meV_per_atom": 0, "magnetic_order": "none"}, "notes_on_the_results": {"notes": ["By Löwdin's projections, Ga1's p orbital along the axis of Vzz holds 0.81 electrons, and the two across it 0.76 each on average; Ga2's p orbital along the axis of Vzz holds 0.79 electrons, and the two across it 0.87 each on average. These counts move charge from anions to cations, so they compare only between sites with like neighbours, and to about 0.03 electron. In our tests an imbalance of under 0.2 electron followed the gradient poorly.", "At Y and Ag, a coarser mesh of k-points may change the gradient by up to a quarter, or by 0.04 × 10²¹ V/m² where it is small."]}, "run_times": {"this_property": ["r²SCAN single point with electric field gradients, 2 runs (5 atoms): 23 s (1,944 k-points) and 42 s (4,000 k-points) on 4 vCPUs (AMD EPYC).", "r²SCAN single point (5 atoms, 864 k-points): 18 s on 4 vCPUs (AMD EPYC).", "Together these used 5.5 vCPU-minutes."]}}